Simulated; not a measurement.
{"formula": "V9Mn4Ru11", "space_group": "Cmmm", "property": "relaxed structure and formation energy", "method": {"name": "r²SCAN", "program": "dft", "known_error": "On magnetic metals in our tests, it missed measured formation enthalpies by 0.08 eV per atom and volumes by 2% on average. Its competing phases and elements may have used any of our builds. Put on one zero, their energies agreed within 0.13 meV per atom in nine of ten, but about one magnetic run in fifty ended in another state."}, "notes": ["A learned potential took the relaxation's first steps, and DFT finished it. No distortion of lower symmetry was looked for, except any that an order of spins or orbitals brings, so the crystal may be unstable against one.", "The hull is built from a list of measured and predicted phases of these elements, in the same method. Most of those were relaxed by a learned potential and then loosely by DFT, which in a few left the potential's cell as it was.", "In our tests the cohesive energies of 22 transition metals missed by 0.4 eV per atom on average, and a compound carries its elements' errors in proportion.", "The states at the Fermi level are averaged over about 0.1 eV.", "A label such as V1 counts that element's sites, in the structure's order.", "The formation energy is relative to bcc V, antiferromagnetic δ-Mn (lower in r²SCAN than its usual form) and hcp Ru.", "Our list of phases has no other structure of this formula, so none was compared.", "r²SCAN can give a metal moments that are too large, or that the real one lacks, and can choose the wrong order.", "r²SCAN's large moments on V made several metals' volumes over 5% too large in our tests."], "caution": "Some of these results are doubtful; see the notes after them.", "structure": {"cell": {"a": 12.041, "b": 17.996, "c": 3.001}, "sites": [["V", "2a", 0, 0, 0], ["V", "8q", 0.1247, 0.2468, 0.5], ["V", "8q", 0.1287, 0.4164, 0.5], ["Mn", "8q", 0.1226, 0.0815, 0.5], ["Ru", "2b", 0.5, 0, 0], ["Ru", "4g", 0.2625, 0, 0], ["Ru", "4i", 0, 0.1745, 0], ["Ru", "4i", 0, 0.335, 0], ["Ru", "8p", 0.2437, 0.3305, 0]], "relaxed_in": "r²SCAN", "before_relaxation": {"source": "a calculated one from the Alexandria database", "space_group": "Cmmm", "cell": {"a": 12.04, "b": 18.054, "c": 3.02}, "sites": [["V", "2a", 0, 0, 0], ["V", "8q", 0.1251, 0.2471, 0.5], ["V", "8q", 0.1292, 0.4162, 0.5], ["Mn", "8q", 0.1204, 0.0802, 0.5], ["Ru", "2b", 0.5, 0, 0], ["Ru", "4g", 0.2592, 0, 0], ["Ru", "4i", 0, 0.1725, 0], ["Ru", "4i", 0, 0.3346, 0], ["Ru", "8p", 0.2459, 0.3317, 0]]}}, "values": {"formation_energy_eV_per_atom": -0.325, "energy_above_hull_meV_per_atom": 5, "cohesive_energy_eV_per_atom": 5.5, "band_gap_eV": 0.0, "states_at_fermi_level_per_eV_per_atom": 0.51, "unenhanced_sommerfeld_coefficient_mJ_per_K2_per_mol_of_atoms": 1.21, "density_g_per_cm3": 9.14, "volume_Å3_per_atom": 13.55, "magnetic_order": "antiferromagnetic", "kind_of_order_is_decided_in_this_method": false, "net_moment_μB_per_formula_unit": 0.0, "dimensions_of_bonding": 3, "is_polar": false, "nearest_neighbours_Å": {"V–Ru": 2.49, "V–Mn": 2.57}, "neighbours": {"V1": "8 Mn at 2.57 Å, 2 V at 3.00 Å and 4 Ru (2 at 3.14 and 2 at 3.16 Å)", "V2 and V3": "8 Ru at 2.49 to 2.65 Å, 1 Mn at 2.97 to 2.99 Å and 5 V at 3.00 to 3.10 Å", "Mn": "4 V (2 at 2.57, 1 at 2.97 and 1 at 2.99 Å), 6 Ru (4 at 2.69 and 2 at 2.71 Å) and 4 Mn (1 at 2.93, 1 at 2.95 and 2 at 3.00 Å)", "Ru1 and Ru4": "8 V at 2.61 to 2.65 Å and 6 Ru at 2.86 to 3.00 Å", "Ru2 and Ru3": "5 V (4 at 2.49 to 2.50 and 1 at 3.14 to 3.16 Å), 4 Mn at 2.69 Å and 5 Ru at 2.86 to 3.09 Å", "Ru5": "6 V (4 at 2.56 and 2 at 2.59 Å), 2 Mn at 2.71 Å and 6 Ru at 2.90 to 3.09 Å"}, "lowest_mixture_of_other_formulas": [{"formula": "V2MnRu3", "space_group": "P4/mmm", "share_of_atoms": 0.85, "formation_energy_eV_per_atom": -0.332, "structure_is_from": "OQMD"}, {"formula": "V2Ru", "space_group": "I4/mmm", "share_of_atoms": 0.1, "formation_energy_eV_per_atom": -0.374, "structure_is_from": "OQMD"}, {"formula": "VMn", "space_group": "Pm-3m", "share_of_atoms": 0.05, "formation_energy_eV_per_atom": -0.224, "structure_is_from": "the Materials Project"}], "energy_above_that_mixture_meV_per_atom": 5}, "notes_on_the_results": {"notes": ["The magnetic order is undecided, since the lowest states are too close to rank with confidence."]}, "run_times": {"relaxation_and_ground_state": ["The learned potential PET-OMat, first guess at the structure, which DFT may not use (24 atoms): 11 s on 4 vCPUs (AMD EPYC).", "r²SCAN single point (24 atoms, 40 k-points, spin-polarised): 2.3 min on 4 vCPUs (Intel Xeon).", "r²SCAN relaxation, 2 runs (spin-polarised): 70 s (24 atoms, 144 k-points, 5 steps) and 3.1 min (48 atoms, 72 k-points, 6 steps) on 16 vCPUs (Intel Xeon).", "r²SCAN single point, 20 runs (spin-polarised): from 29 s (24 atoms, 168 k-points, light settings) to 2.6 min (48 atoms, 135 k-points) on 16 vCPUs (Intel Xeon), summing to 26 min.", "r²SCAN single point with band energies (48 atoms, 132 k-points, bands at 106 k-points, spin-polarised): 7.2 min on 16 vCPUs (Intel Xeon).", "Together these used 10 vCPU-hours."]}}